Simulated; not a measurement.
{"formula": "Ba2MgAu3Bi4", "space_group": "P-4m2", "property": "orbital make-up of the electronic states", "method": {"name": "r²SCAN+rVV10, with Löwdin's projections of the states", "program": "our DFT code", "known_error": "In our tests on 61 crystals, our DFT code and VASP agreed within 0.05 eV on a centre and 1 point on a share nine times in ten, but another choice of orbitals often changes a share by 10 to 60% of itself, and typically moves a centre by 0.1 eV, or by 0.3 for an early metal's d and 0.7 for a metal's p."}, "notes": ["Our DFT code projects the states on free atoms' orbitals, made orthogonal by Löwdin's method, and our own script averages over energy, so counts and shares are approximate.", "A shell's centre is the mean energy of the middle 80% of its filled states, over all its element's atoms, and its marks are the means around their 10% and 90% points. Its count includes its share of the bonds, so a formally empty shell has one too.", "Energies are from the Fermi level, and states are counted down to −12 eV, or −17 for Ba 5p, Bi 6s and Bi 6p. A shell may have gaps between its marks, so its centre is a mean and needn't be a level. Weight in a distant band can pull a mark far out, and the centre too.", "Densities of states are of both spins, and are converged to about 5%, except beside narrow peaks and in dips. Those at the Fermi level are averaged over about 0.1 eV, so beside a steep edge they take in its tail.", "The rest of the states lies in shells that aren't named, such as most elements' outer s, or in no orbital, as between the atoms. Most metals' empty p shells aren't projected on, so their neighbours' counts and shares take in part of that weight.", "The empty d shell of Ba is projected on for the shares, and not for the counts.", "The d shell of Ba is wide enough to take in part of the neighbours' states, so its weight at the Fermi level can be too high.", "These states are calculated without spin–orbit coupling, which would split Au 5d, Ba 5p and Bi 6p."], "structure": {"cell": {"a": 4.902, "c": 12.063}, "sites": [["Ba", "2g", 0, 0.5, 0.2538], ["Mg", "1a", 0, 0, 0], ["Au", "1b", 0.5, 0.5, 0], ["Au", "2g", 0, 0.5, 0.6341], ["Bi", "1c", 0.5, 0.5, 0.5], ["Bi", "1d", 0, 0, 0.5], ["Bi", "2g", 0, 0.5, 0.8648]], "relaxed_in": "r²SCAN+rVV10", "starting_structure": "a calculated one from the Alexandria database"}, "values": {"filled_shells": {"Ba 5p": {"electrons_per_atom": 6.0, "centre_eV": -14.41, "lower_mark_eV": -14.5, "upper_mark_eV": -14.1}, "Au 5d": {"electrons_per_atom": 9.8, "centre_eV": -4.82, "lower_mark_eV": -5.6, "upper_mark_eV": -3.5}, "Bi 6s": {"electrons_per_atom": 1.9, "centre_eV": -11.31, "lower_mark_eV": -12.4, "upper_mark_eV": -6.0}, "Bi 6p": {"electrons_per_atom": 4.0, "centre_eV": -3.08, "lower_mark_eV": -5.9, "upper_mark_eV": -0.8}}, "states_at_the_fermi_level_per_eV_per_atom": 0.15, "mean_states_per_eV_per_atom_in_ranges_from_the_fermi_level": {"−1.5 to 0 eV": 0.33, "−0.3 to 0 eV": 0.2, "0 to 0.3 eV": 0.15, "0 to 1.5 eV": 0.41}, "shares_at_the_fermi_level_percent": {"Bi 6p": 54, "Ba 5d": 18, "Au 5d": 9, "Bi 6s": 5, "the rest": 14}, "states_at_the_fermi_level_per_eV_per_atom_of_its_element": {"Ba 5d": 0.14, "Au 5d": 0.045, "Bi 6s": 0.019, "Bi 6p": 0.2}}, "ground_state": {"method": "r²SCAN+rVV10", "program": "our DFT code", "energy_above_hull_meV_per_atom": 69, "magnetic_order": "none"}, "notes_on_the_results": {"notes": ["Within 1.5 eV of the Fermi level the density of states, per eV and atom and averaged over about 0.1 eV, is highest (0.72) at +0.80 eV. Within 1.5 eV of the Fermi level it is lowest (0.14) at +0.10 eV.", "The remaining notes are on the crystal's structure and ground state.", "Spin–orbit coupling takes the ground state's density of states at the Fermi level from 0.15 to 0.19 per eV per atom."]}, "run_times": {"this_property": ["Our DFT code, r²SCAN+rVV10 single point with density of states, 2 runs (10 atoms, 147 k-points, 1,176-point k-mesh for the density of states): 41 to 49 s each on 16 vCPUs (AMD EPYC).", "Of these, the runs added for the analysis of the shells (methods run: r²SCAN+rVV10) used 13 vCPU-minutes.", "Of these, the runs added for the analysis of the Fermi level (methods run: r²SCAN+rVV10) used 11 vCPU-minutes.", "A calculation may also rest on runs that weren't added for it."]}}